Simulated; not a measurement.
{"material": "amorphous SiO₂/largely crystalline HfO₂ with an oxide layer of 75% Zr and 25% Ge", "family": "dipole layers between amorphous silica and largely crystalline hafnia", "design": {"dopant": "Zr", "codopant": "Ge", "share": 25}, "added_cations_1e14_per_cm2": {"Ge": 1.81, "Zr": 5.44}, "method": "Learned potentials made this structure. NEP89 quenched the two films, and PET-MAD relaxed them, and then, with every mass set to 25 u, melted the middle of the stack at 5000 K, held it at 3200 K for 4.5 ps, cooled it to 1400 K in 9 ps and then to 100 K, and relaxed it. r²SCAN at 500 eV (PAW, Γ point, dipole correction) then relaxed it for up to 12 steps, towards 0.12 eV/Å. Atoms tagged 0 stayed where the potentials put them, and those tagged 2 moved as one body. The undoped stacks' and crystalline oxides' values were calculated beforehand in the DFT code, with the same PAW files. A threshold shift is the vacuum step of a blank, which is the same stack with a layer of HfO₂, less this stack's.", "check_against_measurements": "This method missed its check: for six elements, differences between mean shifts were 0.32 V off, where 0.25 was allowed and predicting no change gives 0.44. That supports a large change's direction, and not its size. The other quantities are unchecked. No measured shift was compared for Ge. No measured shift was compared for Zr.", "limits": "There is no silicon channel, gate metal or fixed charge, and the layer was put at the interface by hand. The potentials have no explicit long-range electrostatics. PET-MAD's energies favour large dipoles more than r²SCAN's do, so it probably exaggerates differences between layers. The slab's free faces can set its gap. The melt's height is fixed by an assumed volume for each oxide, which the added thickness mostly repeats.", "note": "This is one small glass. Its step scatters from glass to glass by 0.6 to 1.2 V, depending on the layer, so only the mean of many is a prediction. A state's shares are as the DFT code divides it among the atoms, and another division would give other shares.", "zero_of_the_shifts": "The blank only adds HfO₂ to HfO₂, which should shift nothing, yet its vacuum step lies 0.26 ± 0.05 V from that of the stack with no layer, for an unknown cause. So the zero of these shifts is unsure by about that much, and those from the blank were mostly more negative than the measured ones. This layer's mean shift is negative from the blank and positive from the stack with no layer, so the calculation doesn't show which way it moves a threshold.", "threshold_shift_of_all_cells_V": {"mean": -0.097, "standard_error": 0.07, "cells": 127, "mean_from_the_stack_with_no_layer": 0.168}, "r2SCAN": {"vacuum_step_hafnia_less_silica_eV": -0.761, "slab_gap_eV": 3.834, "highest_filled_state_shares": {"Si": 0.0, "O": 0.95, "Hf": 0.05, "Zr": 0.0, "Ge": 0.0}, "lowest_empty_state_shares": {"Si": 0.02, "O": 0.35, "Hf": 0.13, "Zr": 0.5, "Ge": 0.01}, "threshold_shift_V": -0.09, "largest_force_left_eV_per_angstrom": 0.114, "dopants": {"Ge": {"effective_coordination_number": 3.91, "oxygen_bond_angstrom": 1.742, "share_of_its_oxygens_on_Si": 0.38, "share_of_its_oxygens_on_Hf": 0.38}, "Zr": {"effective_coordination_number": 5.04, "oxygen_bond_angstrom": 2.065, "share_of_its_oxygens_on_Si": 0.31, "share_of_its_oxygens_on_Hf": 0.54}}, "Si_O_Si_bridges": 42, "oxygens_on_one_Si": 12, "O_O_bonds": 0}, "structure_from_the_learned_potentials": {"cell_angstrom": [10.5, 10.5, 29.0], "elements": "Si O Si O O O O O O Si O O O O Si Si O Si O Si O O O O Si O Si Si O O Si O O Si Si Si O O O Si O Si O O O Si Si Si Si O O O O O O O O O O O Si Si O O Si O O Si O O O O O O O Hf Hf O O Hf O O O Hf O O Hf O Hf O O Hf O Hf O O Hf Hf O O Hf O O Hf O O O O Hf Hf Hf O O O O O Hf O Hf O O O O O O O O Hf Hf O O O Hf Hf Hf O O O O O O Hf Hf O Zr Zr O Zr O O O O O O O O O O Ge O O O Zr O Zr Ge O Zr", "tags": "000101000011010100011110011110011111011001010010000110010001110111100011112121111121212121212111112212112121222211122122222112111221221212221222111111111111111111111111", "positions_angstrom": [[9.522, 5.212, 6.333], [1.116, 10.161, 7.543], [8.882, 2.516, 6.326], [1.833, 9.571, 11.079], [2.77, 6.05, 5.5], [7.646, 5.393, 11.766], [8.828, 3.955, 5.549], [6.67, 3.954, 8.899], [2.35, 8.626, 5.618], [1.227, 9.735, 5.954], [0.204, 4.724, 14.942], [8.008, 9.306, 13.995], [7.623, 1.512, 6.059], [3.912, 8.092, 10.066], [9.323, 7.994, 6.273], [3.407, 4.479, 9.102], [2.025, 3.406, 5.238], [4.542, 7.228, 8.784], [2.175, 1.933, 7.289], [2.403, 8.092, 10.739], [9.143, 4.269, 10.053], [0.164, 1.194, 9.103], [1.771, 1.855, 11.468], [5.944, 7.46, 7.965], [6.15, 8.318, 6.585], [5.797, 4.872, 13.848], [1.942, 7.756, 13.716], [10.22, 7.877, 9.364], [2.871, 0.698, 9.503], [8.635, 5.38, 7.7], [1.447, 2.0, 5.831], [2.993, 7.196, 14.83], [6.176, 2.161, 10.817], [3.1, 10.499, 13.906], [9.09, 5.508, 11.092], [10.083, 5.807, 13.979], [1.71, 0.561, 5.111], [4.245, 3.126, 9.382], [1.003, 1.879, 16.89], [3.375, 7.465, 6.069], [9.518, 6.581, 5.49], [7.239, 1.119, 11.463], [7.717, 8.217, 6.165], [4.457, 5.71, 9.322], [3.365, 7.484, 7.694], [2.111, 4.739, 6.214], [2.567, 0.511, 11.113], [8.258, 4.146, 8.676], [6.875, 0.624, 7.225], [3.033, 4.495, 7.51], [9.944, 7.774, 7.779], [4.39, 9.712, 14.593], [0.431, 7.198, 13.979], [5.924, 9.937, 6.677], [8.842, 2.826, 7.924], [8.428, 0.988, 10.395], [4.935, 7.755, 5.614], [0.576, 4.932, 6.713], [10.242, 9.147, 5.584], [1.266, 7.504, 9.73], [9.271, 0.284, 9.232], [5.772, 2.666, 9.337], [5.98, 1.523, 8.217], [9.759, 9.349, 9.794], [9.174, 2.062, 13.775], [9.324, 6.869, 10.283], [2.408, 7.324, 12.195], [1.67, 0.915, 8.441], [10.326, 1.927, 5.954], [8.086, 10.448, 8.07], [2.226, 4.483, 10.231], [4.751, 5.79, 16.365], [6.346, 1.441, 18.1], [6.303, 9.406, 18.171], [1.369, 4.71, 23.885], [1.536, 0.243, 18.137], [8.374, 6.155, 22.355], [4.571, 9.091, 19.925], [3.543, 7.092, 18.027], [10.041, 7.635, 19.683], [8.556, 2.678, 18.057], [7.9, 4.996, 16.717], [6.617, 2.319, 21.879], [9.892, 2.19, 19.67], [1.362, 2.266, 23.822], [6.104, 7.397, 12.764], [3.118, 3.562, 23.461], [2.563, 3.889, 16.337], [6.619, 3.569, 23.465], [0.225, 3.909, 18.85], [4.872, 9.96, 23.881], [2.112, 3.235, 18.24], [10.116, 7.562, 21.864], [2.913, 7.807, 19.768], [8.164, 1.012, 20.138], [3.202, 1.495, 18.195], [4.742, 0.217, 18.598], [4.192, 7.952, 16.241], [6.622, 10.289, 22.068], [8.375, 9.967, 23.879], [6.72, 2.528, 19.833], [3.122, 5.033, 22.069], [3.522, 4.274, 19.037], [6.428, 8.064, 19.782], [10.119, 10.288, 22.058], [0.043, 2.745, 13.228], [3.117, 2.312, 21.873], [1.317, 6.566, 20.204], [4.872, 0.904, 22.359], [10.122, 8.816, 23.447], [1.37, 0.9, 22.347], [10.111, 2.316, 21.868], [1.305, 1.464, 19.813], [1.908, 9.372, 13.887], [8.512, 6.296, 20.236], [8.37, 2.274, 23.831], [4.872, 6.151, 22.358], [6.652, 6.846, 18.179], [3.124, 8.814, 23.451], [6.632, 7.567, 21.873], [3.126, 7.56, 21.869], [3.124, 10.285, 22.061], [4.866, 4.712, 23.889], [3.351, 9.59, 17.342], [2.546, 1.322, 14.603], [1.372, 7.519, 23.817], [6.438, 4.176, 18.707], [4.909, 5.471, 18.41], [8.038, 0.007, 18.212], [8.382, 7.523, 23.83], [6.621, 5.04, 22.076], [7.721, 0.73, 16.221], [8.37, 0.908, 22.353], [1.371, 6.146, 22.351], [7.826, 7.034, 16.549], [4.865, 2.269, 23.835], [8.442, 3.611, 20.336], [4.877, 7.52, 23.828], [8.371, 4.717, 23.886], [10.121, 5.034, 22.065], [4.941, 6.509, 20.192], [6.627, 8.817, 23.457], [10.118, 3.563, 23.457], [1.373, 9.96, 23.872], [8.699, 4.843, 18.699], [1.492, 3.701, 11.955], [8.484, 2.98, 14.896], [7.284, 2.896, 16.467], [5.091, 1.246, 20.277], [6.168, 7.934, 15.619], [8.468, 6.262, 14.288], [7.991, 1.744, 12.751], [9.873, 0.74, 14.525], [3.622, 0.311, 12.356], [8.376, 8.874, 19.574], [8.872, 8.947, 16.606], [1.302, 8.977, 19.247], [6.446, 10.308, 11.936], [8.739, 10.136, 15.301], [10.212, 5.292, 12.319], [10.005, 0.398, 18.367], [5.363, 3.03, 15.877], [1.274, 2.836, 15.134], [9.498, 6.706, 17.948], [6.124, 9.16, 13.528], [6.947, 5.963, 13.239], [2.614, 3.912, 13.559], [4.257, 4.375, 15.057]]}, "structure_after_r2SCAN": {"cell_angstrom": [10.5, 10.5, 29.0], "elements": "Si O Si O O O O O O Si O O O O Si Si O Si O Si O O O O Si O Si Si O O Si O O Si Si Si O O O Si O Si O O O Si Si Si Si O O O O O O O O O O O Si Si O O Si O O Si O O O O O O O Hf Hf O O Hf O O O Hf O O Hf O Hf O O Hf O Hf O O Hf Hf O O Hf O O Hf O O O O Hf Hf Hf O O O O O Hf O Hf O O O O O O O O Hf Hf O O O Hf Hf Hf O O O O O O Hf Hf O Zr Zr O Zr O O O O O O O O O O Ge O O O Zr O Zr Ge O Zr", "tags": "000101000011010100011110011110011111011001010010000110010001110111100011112121111121212121212111112212112121222211122122222112111221221212221222111111111111111111111111", "positions_angstrom": [[9.522, 5.212, 6.333], [1.116, 10.161, 7.543], [8.882, 2.516, 6.326], [1.836, 9.658, 11.025], [2.77, 6.05, 5.5], [7.617, 5.428, 11.686], [8.828, 3.955, 5.549], [6.67, 3.954, 8.899], [2.35, 8.626, 5.618], [1.227, 9.735, 5.954], [0.172, 4.915, 14.86], [8.032, 9.468, 13.883], [7.623, 1.512, 6.059], [3.913, 8.126, 10.038], [9.323, 7.994, 6.273], [3.41, 4.502, 9.085], [2.025, 3.406, 5.238], [4.542, 7.228, 8.784], [2.175, 1.933, 7.289], [2.404, 8.175, 10.701], [9.158, 4.295, 10.038], [0.164, 1.209, 9.085], [1.743, 1.944, 11.41], [5.944, 7.46, 7.965], [6.15, 8.318, 6.585], [5.754, 5.085, 13.758], [1.904, 7.938, 13.652], [10.211, 7.922, 9.356], [2.893, 0.747, 9.477], [8.635, 5.38, 7.7], [1.447, 2.0, 5.831], [2.947, 7.392, 14.766], [6.15, 2.227, 10.805], [3.065, 10.679, 13.858], [9.068, 5.565, 11.039], [10.06, 5.987, 13.884], [1.71, 0.561, 5.111], [4.227, 3.143, 9.366], [0.878, 2.185, 16.789], [3.375, 7.465, 6.069], [9.518, 6.581, 5.49], [7.228, 1.197, 11.427], [7.717, 8.217, 6.165], [4.469, 5.716, 9.319], [3.365, 7.484, 7.694], [2.111, 4.739, 6.214], [2.554, 0.606, 11.08], [8.258, 4.146, 8.676], [6.875, 0.624, 7.225], [3.033, 4.495, 7.51], [9.944, 7.774, 7.779], [4.35, 9.89, 14.544], [0.394, 7.383, 13.893], [5.924, 9.937, 6.677], [8.842, 2.826, 7.924], [8.417, 1.059, 10.358], [4.935, 7.755, 5.614], [0.576, 4.932, 6.713], [10.242, 9.147, 5.584], [1.256, 7.559, 9.725], [9.263, 0.315, 9.227], [5.752, 2.683, 9.319], [5.98, 1.523, 8.217], [9.75, 9.388, 9.796], [9.134, 2.268, 13.7], [9.284, 6.915, 10.227], [2.414, 7.45, 12.17], [1.67, 0.915, 8.441], [10.326, 1.927, 5.954], [8.086, 10.448, 8.07], [2.197, 4.564, 10.159], [4.705, 6.049, 16.234], [6.25, 1.738, 17.916], [6.184, 9.691, 17.985], [1.234, 5.066, 23.699], [1.421, 0.528, 17.984], [8.239, 6.511, 22.169], [4.459, 9.412, 19.754], [3.459, 7.366, 17.877], [9.928, 7.956, 19.516], [8.461, 2.959, 17.89], [7.83, 5.263, 16.557], [6.482, 2.676, 21.693], [9.78, 2.498, 19.509], [1.227, 2.623, 23.636], [6.142, 7.559, 12.613], [2.983, 3.919, 23.275], [2.512, 4.126, 16.232], [6.484, 3.926, 23.28], [0.128, 4.204, 18.706], [4.737, 10.317, 23.696], [2.033, 3.522, 18.153], [9.981, 7.918, 21.678], [2.801, 8.138, 19.589], [8.04, 1.333, 19.959], [3.08, 1.772, 18.055], [4.638, 0.524, 18.424], [4.142, 8.219, 16.132], [6.487, 10.646, 21.882], [8.24, 10.323, 23.693], [6.598, 2.834, 19.652], [2.987, 5.39, 21.884], [3.471, 4.536, 18.915], [6.316, 8.367, 19.602], [9.984, 10.645, 21.872], [0.003, 2.923, 13.128], [2.982, 2.668, 21.688], [1.2, 6.9, 20.019], [4.737, 1.26, 22.173], [9.987, 9.172, 23.262], [1.235, 1.257, 22.161], [9.976, 2.672, 21.682], [1.191, 1.771, 19.658], [1.869, 9.555, 13.811], [8.39, 6.624, 20.057], [8.235, 2.63, 23.645], [4.737, 6.508, 22.172], [6.569, 7.13, 18.01], [2.988, 9.171, 23.266], [6.497, 7.924, 21.687], [2.991, 7.917, 21.683], [2.989, 10.642, 21.875], [4.731, 5.069, 23.704], [3.218, 9.854, 17.199], [2.515, 1.509, 14.541], [1.236, 7.875, 23.631], [6.356, 4.472, 18.513], [4.824, 5.756, 18.263], [7.934, 0.298, 18.052], [8.247, 7.88, 23.644], [6.486, 5.396, 21.89], [7.604, 0.976, 16.032], [8.235, 1.264, 22.167], [1.236, 6.503, 22.165], [7.78, 7.279, 16.412], [4.73, 2.626, 23.649], [8.327, 3.922, 20.163], [4.742, 7.876, 23.642], [8.236, 5.074, 23.7], [9.986, 5.39, 21.879], [4.826, 6.832, 20.015], [6.492, 9.173, 23.272], [9.982, 3.92, 23.271], [1.238, 10.317, 23.686], [8.611, 5.13, 18.544], [1.462, 3.809, 11.88], [8.431, 3.25, 14.749], [7.196, 3.164, 16.311], [4.967, 1.577, 20.081], [6.131, 8.17, 15.45], [8.45, 6.448, 14.145], [7.966, 1.849, 12.702], [9.849, 0.981, 14.488], [3.613, 0.446, 12.312], [8.255, 9.189, 19.401], [8.8, 9.215, 16.51], [1.167, 9.288, 19.094], [6.427, 10.392, 11.872], [8.677, 10.37, 15.187], [10.2, 5.435, 12.253], [9.894, 0.69, 18.206], [5.271, 3.254, 15.735], [1.236, 3.052, 15.048], [9.414, 6.985, 17.789], [6.12, 9.278, 13.486], [6.938, 6.113, 13.118], [2.585, 4.1, 13.455], [4.186, 4.622, 14.942]]}, "run_times": ["melt and quench of 2 cells with the learned potential PET-MAD, 64 runs (168 atoms): 2,061 to 4,903 s each on 4 vCPUs (AMD EPYC, Intel Xeon).", "r²SCAN relaxation, 128 runs (168 atoms): 101 to 600 s each on 16 vCPUs (AMD EPYC, Intel Xeon).", "HSE06 single point, 4 runs (168 atoms): 434 to 776 s each on 16 vCPUs (AMD EPYC, Intel Xeon)."]}